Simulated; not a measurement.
{"formula": "V2CrPd9", "space_group": "P4/mmm", "property": "electric field gradients and quadrupole couplings", "method": {"name": "r²SCAN", "program": "our DFT code", "known_error": "In our tests on 74 crystals, none a known magnet or with a U, 83 quadrupole couplings lay typically 10% from the measured ones, but small ones can be far off, and in four salts with nearly degenerate d orbitals Fe's Mössbauer splittings were mostly 1.6 to 3 times too large."}, "notes": ["The gradients are for atoms at rest. Vzz is the tensor's principal value of largest size. A coupling is the size of eQVzz/h, for the isotope's tabulated quadrupole moment Q (Stone, IAEA, INDC(NDS)-0833, 2021). A site's number counts its element's sites in the structure's order.", "At Pd1, Pd2, Pd3 and Pd4, a coarser mesh of k-points may change the gradient by up to a quarter, or by 0.04 × 10²¹ V/m² where it is small.", "The gradients are those of the magnetic state, whose order, uneven filling of the orbitals or slight distortion can give a site a gradient or an asymmetry that the structure's symmetry forbids. Where it makes a site's atoms differ, the largest is given. An NQR line leaves out the hyperfine field of that order, which would split it.", "The remaining notes are on the crystal's structure and ground state.", "r²SCAN can give a metal moments that are too large, or that the real one lacks, and can choose the wrong order."], "caution": "Some of these results are doubtful; see the notes after them.", "structure": {"cell": {"a": 3.874, "c": 11.723}, "sites": [["V", "2g", 0, 0, 0.3296], ["Cr", "1a", 0, 0, 0], ["Pd", "1c", 0.5, 0.5, 0], ["Pd", "2e", 0, 0.5, 0.5], ["Pd", "2h", 0.5, 0.5, 0.3356], ["Pd", "4i", 0, 0.5, 0.1705]], "relaxed_in": "r²SCAN", "starting_structure": "a calculated one from the Alexandria database"}, "values": {"sites": {"V": {"Vzz_1e21_V_per_m2": -1.03, "asymmetry": 0.0, "Vzz_axis": "along c", "isotope": "51V", "quadrupole_coupling_size_MHz": 1.29, "highest_NQR_line_MHz": 0.277}, "Cr": {"Vzz_1e21_V_per_m2": null}, "Pd1": {"Vzz_1e21_V_per_m2": -5.07, "asymmetry": 0.0, "isotope": "105Pd", "quadrupole_coupling_size_MHz": 80.9, "highest_NQR_line_MHz": 24.3}, "Pd2": {"Vzz_1e21_V_per_m2": -5.92, "asymmetry": 0.01, "isotope": "105Pd", "quadrupole_coupling_size_MHz": 94.4, "highest_NQR_line_MHz": 28.3}, "Pd3": {"Vzz_1e21_V_per_m2": -6.87, "asymmetry": 0.0, "isotope": "105Pd", "quadrupole_coupling_size_MHz": 110, "highest_NQR_line_MHz": 32.9}, "Pd4": {"Vzz_1e21_V_per_m2": -5.92, "asymmetry": 0.07, "isotope": "105Pd", "quadrupole_coupling_size_MHz": 94.4, "highest_NQR_line_MHz": 28.3}}}, "ground_state": {"method": "r²SCAN", "program": "our DFT code", "energy_above_hull_meV_per_atom": 0, "magnetic_order": "antiferromagnetic"}, "notes_on_the_results": {"notes": ["In 10²¹ V/m², Vzz comes out as −0.48 (asymmetry 0.00) at Cr. That isn't given as a value, since it changes much with the k-points.", "By Löwdin's projections, V's d orbitals hold 3.68 electrons, and dxy + dx²−y² − (dxz + dyz)/2 − dz² is −0.07, with z along the axis of Vzz. These counts move charge from anions to cations, so they compare only between sites with like neighbours, and to about 0.03 electron. A positive imbalance makes Vzz more positive, but uneven p orbitals, which aren't counted, often outweigh it.", "The gradient at Pd1, Pd2, Pd3 and Pd4 is what is left of large parts that cancel. In our repeats of gradients over 0.3 × 10²¹ V/m² that passed our other checks, our DFT code's and VASP's sizes differed by over a quarter at 3 of 36 sites of Pd and 12 of 55 of Pt."]}, "run_times": {"this_property": ["Our DFT code, r²SCAN single point with electric field gradients, 2 runs (24 atoms, spin-polarised): 36 s (243 k-points) and 94 s (576 k-points) on 16 vCPUs (AMD EPYC).", "Our DFT code, r²SCAN single point (24 atoms, 243 k-points, spin-polarised): 51 s on 16 vCPUs (AMD EPYC).", "Together these used 48 vCPU-minutes."]}}